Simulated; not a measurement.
{"formula": "La3GaSn6", "space_group": "Cmmm", "property": "electric field gradients and quadrupole couplings", "method": {"name": "r²SCAN", "program": "dft", "known_error": "In our tests on 74 crystals, 83 quadrupole couplings of various elements lay typically 10% from the measured ones, and within 25% four times in five, though small ones can be far off."}, "notes": ["The gradients are for atoms at rest. Vzz is the tensor's principal value of largest size. A coupling is the size of eQVzz/h, for the isotope's tabulated quadrupole moment Q (Stone, IAEA, INDC(NDS)-0833, 2021). A site's number counts its element's sites in the structure's order.", "Spin–orbit coupling is left out, which can move the gradients at and beside Sn. In our tests it moved some heavy elements' by next to nothing, and Bi's in Bi₂Se₃ by over half."], "structure": {"cell": {"a": 4.528, "b": 27.079, "c": 4.604}, "sites": [["La", "2a", 0, 0, 0], ["La", "4i", 0, 0.181, 0], ["Ga", "2c", 0.5, 0, 0.5], ["Sn", "4i", 0, 0.4096, 0], ["Sn", "4j", 0, 0.0908, 0.5], ["Sn", "4j", 0, 0.285, 0.5]], "relaxed_in": "r²SCAN", "starting_structure": "a calculated one, made by putting other elements into a structure from the Materials Project or the Crystallography Open Database and relaxing it with the learned potential PET-OMat"}, "values": {"sites": {"La1": {"Vzz_1e21_V_per_m2": 2.75, "asymmetry": 0.59, "isotope": "139La", "quadrupole_coupling_size_MHz": 13.7, "highest_NQR_line_MHz": 2.82}, "La2": {"Vzz_1e21_V_per_m2": -3.49, "asymmetry": 0.78, "isotope": "139La", "quadrupole_coupling_size_MHz": 17.4, "highest_NQR_line_MHz": 3.49}, "Ga": {"Vzz_1e21_V_per_m2": 5.51, "asymmetry": 0.06, "Vzz_axis": "along b", "isotope": "69Ga", "quadrupole_coupling_size_MHz": 22.8, "highest_NQR_line_MHz": 11.4}, "Sn1": {"Vzz_1e21_V_per_m2": 19.2, "asymmetry": 0.79}, "Sn2": {"Vzz_1e21_V_per_m2": 18.5, "asymmetry": 0.78}, "Sn3": {"Vzz_1e21_V_per_m2": -16.2, "asymmetry": 0.61}}}, "ground_state": {"method": "r²SCAN", "program": "dft", "energy_above_hull_meV_per_atom": 34, "magnetic_order": "none"}, "notes_on_the_results": {"notes": ["By Löwdin's projections, Ga's p orbital along the axis of Vzz holds 0.52 electrons, and the two across it 0.66 each on average. These counts move charge from anions to cations, so they compare only between sites with like neighbours, and to about 0.03 electron. In our tests an imbalance of under 0.2 electron followed the gradient poorly.", "At La1, La2, Sn1, Sn2 and Sn3, a coarser mesh of k-points may change the gradient by up to a quarter, or by 0.04 × 10²¹ V/m² where it is small."]}, "run_times": {"this_property": ["r²SCAN single point with electric field gradients, 2 runs (10 atoms): 19 s (720 k-points) and 32 s (1,440 k-points) on 16 vCPUs (AMD EPYC).", "r²SCAN single point (10 atoms, 432 k-points): 17 s on 16 vCPUs (AMD EPYC).", "Together these used 18 vCPU-minutes."]}}